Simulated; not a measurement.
{"formula": "MoCr2C", "space_group": "Cmcm", "property": "electric field gradients and quadrupole couplings", "method": {"name": "r²SCAN", "program": "dft", "known_error": "In our tests on 74 crystals, 83 quadrupole couplings of various elements lay typically 10% from the measured ones, and within 25% four times in five, though small ones can be far off."}, "notes": ["The gradients are for atoms at rest. Vzz is the tensor's principal value of largest size. A coupling is the size of eQVzz/h, for the isotope's tabulated quadrupole moment Q (Stone, IAEA, INDC(NDS)-0833, 2021).", "The remaining notes are on the crystal's structure and ground state.", "r²SCAN puts the magnetic metals Cr, Fe and Co too low in energy beside many of their compounds, so one that has been made can seem unstable, most of all where that element is among its competing phases."], "caution": "Some of these results are doubtful; see the notes after them.", "structure": {"cell": {"a": 2.923, "b": 8.537, "c": 6.708}, "sites": [["Mo", "4c", 0, 0.0602, 0.25], ["Cr", "8f", 0, 0.3503, 0.0589], ["C", "4c", 0, 0.7661, 0.25]], "relaxed_in": "r²SCAN", "starting_structure": "a calculated one from the Alexandria database"}, "values": {"sites": {"Mo": {"Vzz_1e21_V_per_m2": -4.58, "asymmetry": 0.9, "isotope": "95Mo", "quadrupole_coupling_size_MHz": 2.44, "highest_NQR_line_MHz": 0.656}, "Cr": {"Vzz_1e21_V_per_m2": -1.64, "asymmetry": 0.44, "Vzz_axis": "at 53° to its shortest bond (to C)", "isotope": "53Cr", "quadrupole_coupling_size_MHz": 5.93, "highest_NQR_line_MHz": 3.06}, "C": {"Vzz_1e21_V_per_m2": 0.71, "asymmetry": 0.86}}}, "ground_state": {"method": "r²SCAN", "program": "dft", "energy_above_hull_meV_per_atom": 162, "magnetic_order": "none"}, "notes_on_the_results": {"notes": ["By Löwdin's projections, Cr's d orbitals hold 5.16 electrons, and dxy + dx²−y² − (dxz + dyz)/2 − dz² is −0.03, with z along the axis of Vzz. These counts move charge from anions to cations, so they compare only between sites with like neighbours, and to about 0.03 electron. A positive imbalance makes Vzz more positive, but uneven p orbitals, which aren't counted, often outweigh it.", "At Mo and C, a coarser mesh of k-points may change the gradient by up to a quarter, or by 0.04 × 10²¹ V/m² where it is small.", "Where the asymmetry is near 1, Vzz's sign and axis say little."]}, "run_times": {"this_property": ["r²SCAN single point with electric field gradients, 2 runs (8 atoms): 12 s (2,304 k-points) and 20 s (4,704 k-points) on 16 vCPUs (AMD EPYC).", "r²SCAN single point (8 atoms, 1,080 k-points): 22 s on 4 vCPUs (AMD EPYC).", "Together these used 10 vCPU-minutes."]}}